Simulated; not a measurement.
{"material": "GaN with Cr on 8.33% of the cation sites, stress-free", "series": ["GaN with 4 X on cation sites, in a cell of 48 formula units, stress-free: the element X changes", "GaN with n Cr on cation sites, in a cell of 48 formula units, stress-free: the number n changes"], "method": "Plane-wave PAW DFT in our DFT code, with static nuclei, in a neutral periodic cell of 48 formula units, Ga44Cr4N48. Structures were searched with the learned potential PET-MAD, which also proposed the steps, and relaxed on r²SCAN+rVV10's forces at the k-point (¼, ¼, ¼). Values in r²SCAN, PBEsol and LDA are each relaxed again in that functional, on its own lattice, and HSE06's are single points on the r²SCAN+rVV10 structures. Energies, gaps and charges are taken on four k-points that include Γ, after a search for lower electronic states, which also tries spin in the main method, and in the others if the gap is narrow. A gap is between the last filled and the first empty level there, a defect's included. The smooth cutoff is centred at 570 eV, or 510 eV in HSE06. The cell's size and c/a are free, and it keeps its hexagonal or cubic shape. The cations are in one fixed quasi-random arrangement. The moments of Cr start high and parallel, and there is no Hubbard U. The search for lower states seldom changes that order, though opposed moments can lie lower, and by unlike amounts in different structures. Coordinations are Hoppe's effective ones, with their weighted bond lengths. The layered structure is the wurtzite's own cell, relaxed with each column's mean buckling held at zero, so it needn't be a minimum. Rock salt and zinc blende have a quasi-random arrangement of their own. Two cells' levels are lined up by the mean electrostatic potential at their N atoms. There is no vibrational, surface or interface energy.", "known_errors": ["The checks against measurements give mean differences, for r²SCAN+rVV10 unless another method is named. Our marks were set beforehand. A value's is in brackets, and changes between compositions or stresses have to be within 50% of their size, with 80% going the right way.", "The lattice constant a, against AlScN and GaScN films: 0.8% off on 13 values (mark 1%); the changes are 31% off; 9 of 9 go the right way. This met our marks.", "The ratio c/a, against AlScN, AlBN, GaScN and ZnMgO films: 0.9% off on 20 values (mark 1.5%); the changes are 33% off; 12 of 12 go the right way. This met our marks.", "The HSE06 gap, against AlScN, AlBN, AlYN and ZnMgO films: 12% off on 13 values (mark 10%); the changes are 39% off; 7 of 8 go the right way. This missed our marks.", "The dopant's share past which rock salt is lower than wurtzite, against where it first appears in films: 33% off on 4 values (mark 25%). This missed our marks. It's 49% against 35 to 40% in AlScN, 37% against 58% in ZnMgO, and 19% against 30% in AlCrN.", "Other dopants weren't checked, nor the effects of vacancies or strain.", "VASP's r²SCAN+rVV10 differs by 1% on 7 energies (of 339 meV per formula unit on average).", "In undoped crystals, on 33 energies (of 350 meV per formula unit on average), the differences from the RPA are 3% for r²SCAN+rVV10, 5% for r²SCAN, 9% for PBEsol, 6% for LDA and 4% for HSE06.", "A doped cell's stress-free phases are searched twice, the second time harder. So a lower form may remain.", "Another quasi-random arrangement of the dopants changed 36 energies between phases by 5% on average, and 27 meV per formula unit at most."], "doubts": ["Some of these results are doubtful; see the notes after them."], "energy_over_the_wurtzite_phase_meV_per_formula_unit": {"layered hexagonal (held flat)": {"r²SCAN+rVV10": 404.5, "r²SCAN": 411.8, "PBEsol": 395.2, "LDA": 411.1, "HSE06": 403.4, "methods_agree_on_the_sign": "yes"}, "rock salt": {"r²SCAN+rVV10": 679.1, "r²SCAN": 735.9, "PBEsol": 670.6, "LDA": 685.6, "HSE06": 739.0, "methods_agree_on_the_sign": "yes"}, "zinc blende": {"r²SCAN+rVV10": 2.2, "r²SCAN": 3.1, "PBEsol": -8.1, "LDA": -9.3, "HSE06": 15.1, "methods_agree_on_the_sign": "no"}}, "lowest_of_these": {"r²SCAN+rVV10": "wurtzite", "r²SCAN": "wurtzite", "PBEsol": "zinc blende", "LDA": "zinc blende", "HSE06": "wurtzite"}, "changes": {"from": "GaN, stress-free", "the layered hexagonal (held flat) phase's energy over the wurtzite phase's, in meV per formula unit": {"r²SCAN+rVV10": -85.7, "r²SCAN": -83.6, "PBEsol": -72.9, "LDA": -75.9, "HSE06": -86.3, "methods_agree_on_the_sign": "yes"}, "the rock salt phase's energy over the wurtzite phase's, in meV per formula unit": {"r²SCAN+rVV10": -212.2, "r²SCAN": -211.2, "PBEsol": -189.9, "LDA": -195.0, "HSE06": -216.1, "methods_agree_on_the_sign": "yes"}, "the zinc blende phase's energy over the wurtzite phase's, in meV per formula unit": {"r²SCAN+rVV10": -11.5, "r²SCAN": -10.9, "PBEsol": -19.7, "LDA": -20.1, "HSE06": -3.8, "methods_agree_on_the_sign": "yes"}, "the wurtzite phase's gap, in eV": {"r²SCAN+rVV10": -1.78, "r²SCAN": -1.77, "PBEsol": -1.89, "LDA": -2.13, "HSE06": -1.31, "methods_agree_on_the_sign": "yes"}, "the wurtzite phase's last filled and first empty levels, in eV": {"HSE06": [1.38, 0.07]}}, "phases": {"wurtzite": {"search": "PET-MAD relaxed 51 starts, of which 51 kept this phase, and r²SCAN+rVV10 refined 2.", "r²SCAN+rVV10": {"a_A": 3.184, "c_A": 5.173, "c_over_a": 1.625, "mean_u": 0.377, "least_and_most_buckling_of_a_column_A": [0.62, 0.66], "volume_per_cation_site_A3": 22.7, "by_element": {"Ga": {"coordination": 4.0, "bond_A": 1.945, "bader_charge_e": 1.66}, "Cr": {"coordination": 4.0, "bond_A": 1.962, "bader_charge_e": 1.59}, "N": {"coordination": 4.0, "bond_A": 1.946, "bader_charge_e": -1.66}}, "moment_muB": 12.0}, "r²SCAN": {"a_A": 3.191, "c_A": 5.183}, "PBEsol": {"a_A": 3.185, "c_A": 5.187}, "LDA": {"a_A": 3.154, "c_A": 5.142}, "gap_eV": {"r²SCAN+rVV10": 0.59, "r²SCAN": 0.59, "PBEsol": 0.0, "LDA": 0.0, "HSE06": 1.95}}, "layered hexagonal (held flat)": {"r²SCAN+rVV10": {"a_A": 3.323, "c_A": 4.622, "c_over_a": 1.391, "mean_u": 0.5, "least_and_most_buckling_of_a_column_A": [0.0, 0.0], "volume_per_cation_site_A3": 22.1, "by_element": {"Ga": {"coordination": 3.7, "bond_A": 1.949, "bader_charge_e": 1.71}, "Cr": {"coordination": 4.8, "bond_A": 2.027, "bader_charge_e": 1.62}, "N": {"coordination": 3.7, "bond_A": 1.955, "bader_charge_e": -1.7}}, "moment_muB": 12.0}, "r²SCAN": {"a_A": 3.324, "c_A": 4.662}, "PBEsol": {"a_A": 3.326, "c_A": 4.638}, "LDA": {"a_A": 3.298, "c_A": 4.587}, "gap_eV": {"r²SCAN+rVV10": 1.01, "r²SCAN": 1.01, "PBEsol": 0.14, "LDA": 0.0, "HSE06": 2.47}, "last_filled_and_first_empty_levels'_shifts_from_the_wurtzite_phase_eV": {"HSE06": [-0.53, 0.0]}}, "rock salt": {"search": "PET-MAD relaxed 51 starts, of which 51 kept this phase, and r²SCAN+rVV10 refined 2.", "r²SCAN+rVV10": {"a_A": 4.207, "volume_per_cation_site_A3": 18.61, "by_element": {"Ga": {"coordination": 6.0, "bond_A": 2.104, "bader_charge_e": 1.76}, "Cr": {"coordination": 6.0, "bond_A": 2.101, "bader_charge_e": 1.63}, "N": {"coordination": 6.0, "bond_A": 2.103, "bader_charge_e": -1.75}}, "moment_muB": 12.0}, "r²SCAN": {"a_A": 4.216}, "PBEsol": {"a_A": 4.215}, "LDA": {"a_A": 4.177}, "gap_eV": {"r²SCAN+rVV10": 1.1, "r²SCAN": 1.08, "PBEsol": 0.01, "LDA": 0.0, "HSE06": 2.15}, "last_filled_and_first_empty_levels'_shifts_from_the_wurtzite_phase_eV": {"HSE06": [-1.2, -1.0]}}, "zinc blende": {"search": "PET-MAD relaxed 51 starts, of which 51 kept this phase, and r²SCAN+rVV10 refined 2.", "r²SCAN+rVV10": {"a_A": 4.493, "volume_per_cation_site_A3": 22.68, "by_element": {"Ga": {"coordination": 4.0, "bond_A": 1.945, "bader_charge_e": 1.65}, "Cr": {"coordination": 4.0, "bond_A": 1.949, "bader_charge_e": 1.56}, "N": {"coordination": 4.0, "bond_A": 1.945, "bader_charge_e": -1.64}}, "moment_muB": 12.0}, "r²SCAN": {"a_A": 4.503}, "PBEsol": {"a_A": 4.498}, "LDA": {"a_A": 4.456}, "gap_eV": {"r²SCAN+rVV10": 0.3, "r²SCAN": 0.3, "PBEsol": 0.0, "LDA": 0.0, "HSE06": 1.46}, "last_filled_and_first_empty_levels'_shifts_from_the_wurtzite_phase_eV": {"HSE06": [0.35, -0.14]}}}, "r²SCAN+rVV10_structure_of_the_wurtzite_phase": {"cell_A": [[9.551, 0.0, 0.0], [0.0, 11.028, 0.0], [0.0, 0.0, 10.345]], "fractional_positions": {"Ga": "0.0000 0.9997 0.0001; 0.1679 0.2497 0.0007; 0.0025 0.1652 0.2504; 0.1697 0.4174 0.2503; 0.9985 0.9985 0.5003; 0.1691 0.2514 0.5003; 0.0006 0.1662 0.7503; 0.1625 0.4156 0.7522; 0.0006 0.4998 0.0007; 0.1656 0.7500 0.0001; 0.9984 0.6651 0.2507; 0.1646 0.9144 0.2502; 0.0014 0.4990 0.5006; 0.1640 0.7461 0.5006; 0.9983 0.6664 0.7502; 0.1662 0.9174 0.7491; 0.3328 0.0006 0.0010; 0.5017 0.2491 0.9998; 0.3348 0.1687 0.2510; 0.5036 0.4153 0.2480; 0.5053 0.2524 0.5000; 0.3350 0.1678 0.7491; 0.3347 0.5001 0.9999; 0.4986 0.7519 0.0005; 0.3320 0.6667 0.2504; 0.4984 0.9197 0.2508; 0.4979 0.7503 0.4985; 0.3319 0.6709 0.7515; 0.4992 0.9183 0.7483; 0.6666 0.0000 0.9999; 0.8349 0.2495 0.0004; 0.6687 0.1666 0.2500; 0.8379 0.4136 0.2509; 0.6657 0.0006 0.5005; 0.8359 0.2489 0.5003; 0.6676 0.1677 0.7505; 0.8318 0.4161 0.7497; 0.6694 0.4983 0.0002; 0.8331 0.7500 0.0001; 0.8318 0.9161 0.2503; 0.6696 0.5002 0.4975; 0.8315 0.7495 0.4985; 0.6653 0.6666 0.7504; 0.8323 0.9165 0.7500", "Cr": "0.3285 0.0013 0.4950; 0.4925 0.4216 0.7498; 0.3383 0.4984 0.5058; 0.6628 0.6648 0.2447", "N": "0.9994 0.9988 0.1885; 0.1682 0.2505 0.1892; 0.0033 0.1656 0.4390; 0.1688 0.4181 0.4383; 0.9989 0.9998 0.6888; 0.1671 0.2504 0.6889; 0.0014 0.1663 0.9387; 0.1672 0.4166 0.9397; 0.0023 0.4991 0.1885; 0.1649 0.7485 0.1880; 0.9971 0.6643 0.4389; 0.1609 0.9101 0.4385; 0.9987 0.4998 0.6891; 0.1647 0.7503 0.6893; 0.9992 0.6664 0.9386; 0.1668 0.9167 0.9382; 0.3304 0.0018 0.1905; 0.5018 0.2484 0.1877; 0.3391 0.1717 0.4402; 0.5064 0.4164 0.4338; 0.3325 0.0016 0.6851; 0.5024 0.2529 0.6890; 0.3342 0.1667 0.9380; 0.5026 0.4158 0.9406; 0.3366 0.5002 0.1878; 0.4954 0.7561 0.1892; 0.3310 0.6654 0.4379; 0.4986 0.9182 0.4398; 0.3279 0.5030 0.6907; 0.4992 0.7507 0.6880; 0.3329 0.6675 0.9393; 0.4992 0.9178 0.9375; 0.6661 0.0002 0.1884; 0.8366 0.2474 0.1886; 0.6696 0.1663 0.4384; 0.8362 0.4150 0.4390; 0.6665 0.0008 0.6888; 0.8346 0.2496 0.6886; 0.6683 0.1663 0.9386; 0.8351 0.4158 0.9378; 0.6740 0.4946 0.1882; 0.8325 0.7494 0.1890; 0.6647 0.6673 0.4350; 0.8316 0.9165 0.4387; 0.6654 0.4995 0.6873; 0.8316 0.7497 0.6881; 0.6655 0.6665 0.9401; 0.8331 0.9163 0.9386"}}, "notes_on_the_results": {"doubts": ["In the rock salt phase our DFT code warned of lower_energy_magnetic_state."]}, "run_times": ["one phase's search with PET-MAD, and its r²SCAN+rVV10 relaxations in our DFT code, 6 runs (96 atoms): 224 to 4,660 s each on 8 vCPUs (AMD EPYC 9755, Intel Xeon).", "one route's r²SCAN+rVV10 relaxations and elastic bands in our DFT code, with starts and steps from PET-MAD (96 atoms): 6,457 s on 8 vCPUs (AMD EPYC 9755).", "r²SCAN+rVV10 single points in our DFT code, with a search for lower electronic states and Bader charges (96 atoms): 2,691 s on 8 vCPUs (AMD EPYC 9755).", "the phases, bands and saddle relaxed again in r²SCAN, in our DFT code, with steps from PET-MAD (96 atoms): 2,733 s on 8 vCPUs (AMD EPYC 9755).", "r²SCAN single points in our DFT code, with a search for lower electronic states (96 atoms): 2,147 s on 8 vCPUs (AMD EPYC 9755).", "the phases, bands and saddle relaxed again in PBEsol, in our DFT code, with steps from PET-MAD (96 atoms): 5,506 s on 8 vCPUs (AMD EPYC 9755).", "PBEsol single points in our DFT code, with a search for lower electronic states (96 atoms): 960 s on 8 vCPUs (AMD EPYC 9755).", "the phases, bands and saddle relaxed again in LDA, in our DFT code, with steps from PET-MAD (96 atoms): 3,106 s on 8 vCPUs (AMD EPYC 9755).", "LDA single points in our DFT code, with a search for lower electronic states (96 atoms): 1,117 s on 8 vCPUs (AMD EPYC 9755).", "HSE06 single points in our DFT code, with a search for lower electronic states (96 atoms): 168 s on one H100."]}